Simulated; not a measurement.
{"conductor": "Ir (fcc)", "grain_boundary": "asymmetric 52.2° boundary (3 -4 0)/(2 -11 10) (Σ75)", "guest": "O", "series": ["One O atom in each repeat of the asymmetric 52.2° boundary (3 -4 0)/(2 -11 10) (Σ75) of Ir (fcc)"], "method_of_the_energies": "Plane-wave PAW DFT in our DFT code, at 0 K, without vibrations or spin–orbit coupling. The periodic cell has 241 atoms, and two boundaries about 16 Å apart, which an inversion makes alike. r²SCAN relaxed its atoms (to 0.015 eV/Å, on a coarser mesh, and without the program's test for saddles) and its third vector. The energies are single points on a mesh of 18 k-points in the whole zone, in a single layer along the normal, with a Gaussian smearing of 0.15 eV extrapolated to none, and with the search for lower electronic states on. Those in PBEsol and RPBE are on r²SCAN's structures, scaled evenly to each method's own bulk volume. The plane waves fade out smoothly around 570 eV in r²SCAN, 510 eV in PBEsol and 510 eV in RPBE. The segregation energy is the cost of moving the guest to the boundary from the perfect crystal, so a negative one favours the boundary. In the perfect crystal the guest has the lowest of 4 forms that r²SCAN relaxed, in holes that a learned potential proposed or in an atom's place. That cell is fixed, and has 144 sites and 70 k-points. Any of the host's atoms that are gained or lost count at the bulk's energy. The clean boundary has the same cutoffs and k-points.", "method_of_the_resistance": "Landauer transmission at zero bias between two semi-infinite perfect crystals, from plane-wave PAW DFT in our DFT code, in r²SCAN, PBEsol, LAK (the meta-GGA of Lebeda, Aschebrock and Kümmel) and PBEsol+SOC (with spin–orbit coupling), all on one structure. The junction's potential comes from a slab of 355 atoms, with about 15 Å or more of each crystal, k-points that span 38 Å or more, a Gaussian smearing of 0.1 eV and no search for lower electronic states. Each crystal's potential comes from a bulk run of its own. The plane waves fade out smoothly around 570 eV in r²SCAN, 510 eV in PBEsol, 570 eV in LAK and 510 eV in PBEsol+SOC. The conductance per area, G, is averaged over the electrons' energies at 300 K, with the atoms at rest, and is summed over 42 inequivalent k-points in r²SCAN, on a fixed mesh of 10×8. With G₁ and G₂ the perfect crystals' ballistic conductances, the specific resistance is 1/G − (1/G₁ + 1/G₂)/2, a formula that takes the arriving electrons' directions to be randomised. 1 fΩ m² is 10⁻¹⁵ Ω m². The junction is one boundary of the periodic cell, cut midway to the next on each side, and not relaxed again. The program's second, refined self-consistent run was left out.", "structure_found_by": "The clean boundary is the lowest that r²SCAN relaxed after a search on learned potentials. The learned potential PET-MAD relaxed one O atom in each of 183 of the boundary's holes, which gave 132 unlike sites that lie within 4 Å of its plane and beside a disturbed atom. This series takes that potential's three lowest, and others spread evenly over its ranks. This one was number 1 from the lowest, and r²SCAN relaxed it, with no annealing. The guests repeat with the cell.", "tests": "For three lone O and C atoms at such boundaries in Ru and Cu, finer meshes at the boundary changed the segregation energy by at most 0.025 eV (2.5%). A finer sum over k-points, with 15 Å of each crystal in place of 11, changed the added resistance by at most 3% of itself. Thicker grains weren't tested with a guest. Without one, grains about 1.7 times as thick changed the resistance by 7% in MoSi2, by 4% in Cu and by under 2% in seven other conductors. On 15 ordered grain boundaries in 11 conductors, 25 Å of each crystal in the slab changed the resistance by at most 0.5%. As a second code, SIESTA with TBtrans repeated 21 of our smaller general boundaries and faults in PBEsol, on the same structures and by the same formula. Of those, 9 had guests, and all were drawn at random. Our DFT code's whole resistance differed from SIESTA's by a median 0.9%, and by at most 19%.", "lab_check": "We found no usable measurement of what a known amount of an impurity adds to a boundary's resistance. On elemental metals' clean boundaries this method missed its lab check, as in earlier studies, since real polycrystals resisted up to several times as much. These energies haven't been compared with measurements.", "geometry": {"chosen": "At random, from the boundaries with unlike planes on the two sides that fit a small periodic cell, are turned by over 15° and lie over 10° from a symmetric one, leaving out those near Σ3 to Σ11. It stands for a general boundary, but isn't a draw from a real film's.", "lower grain": {"plane": "(3 -4 0)", "along_x": "[4 3 1]"}, "upper grain": {"plane": "(2 -11 10)", "along_x": "[5 0 -1]"}, "disorientation_deg": 52.2, "that_smallest_equivalent_rotation's_axis_from_the_boundary's_normal_deg": 90, "sigma": 75, "largest_strain_of_either_grain_in_the_plane_percent": 0.0, "r²SCAN_lattice_constants_A": [3.845, 3.845, 3.845]}, "guests_per_nm2": 0.9, "segregation_energy_eV": {"r²SCAN": -2.08, "PBEsol": -2.33, "RPBE": -1.92}, "resistance": {"r²SCAN": {"specific_resistance_fOhm_m2": 0.61, "conductance_per_fOhm_m2": 0.9056, "perfect_crystal's_ballistic_conductance_per_fOhm_m2": {"lower grain": 2.04, "upper grain": 2.01}, "percent_of_channels_reflected": {"lower grain": 55.6, "upper grain": 54.9}, "percent_that_must_reflect_for_want_of_a_channel_at_the_same_wavevector_of_this_cell": {"lower grain": 4.0, "upper grain": 3.0}, "change_in_the_resistance_on_every_other_k_point_percent": 0.0}, "PBEsol": {"specific_resistance_fOhm_m2": 0.595, "conductance_per_fOhm_m2": 0.922, "perfect_crystal's_ballistic_conductance_per_fOhm_m2": {"lower grain": 2.06, "upper grain": 2.03}, "percent_of_channels_reflected": {"lower grain": 55.2, "upper grain": 54.6}, "percent_that_must_reflect_for_want_of_a_channel_at_the_same_wavevector_of_this_cell": {"lower grain": 4.0, "upper grain": 3.0}, "change_in_the_resistance_on_every_other_k_point_percent": 0.3}, "LAK": {"specific_resistance_fOhm_m2": 0.641, "conductance_per_fOhm_m2": 0.8746, "perfect_crystal's_ballistic_conductance_per_fOhm_m2": {"lower grain": 2.01, "upper grain": 1.97}, "percent_of_channels_reflected": {"lower grain": 56.4, "upper grain": 55.7}, "percent_that_must_reflect_for_want_of_a_channel_at_the_same_wavevector_of_this_cell": {"lower grain": 4.0, "upper grain": 3.0}, "change_in_the_resistance_on_every_other_k_point_percent": -0.2}, "PBEsol+SOC": {"specific_resistance_fOhm_m2": 0.635, "conductance_per_fOhm_m2": 0.8678, "perfect_crystal's_ballistic_conductance_per_fOhm_m2": {"lower grain": 1.95, "upper grain": 1.92}, "percent_of_channels_reflected": {"lower grain": 55.4, "upper grain": 54.9}, "percent_that_must_reflect_for_want_of_a_channel_at_the_same_wavevector_of_this_cell": {"lower grain": 4.0, "upper grain": 3.0}, "change_in_the_resistance_on_every_other_k_point_percent": 0.1}}, "its_range_across_methods_as_percent_of_their_mean": 7.3, "resistivity_that_one_such_boundary_across_a_line_every_10_nm_would_add_uOhm_cm": {"r²SCAN": 6.1, "PBEsol": 5.95, "LAK": 6.41, "PBEsol+SOC": 6.35}, "the_clean_boundary": {"r²SCAN_energy_J_m2": 1.83, "specific_resistance_fOhm_m2": {"r²SCAN": 0.587, "PBEsol": 0.573, "LAK": 0.616, "PBEsol+SOC": 0.612}}, "added_resistance": {"fOhm_m2": {"r²SCAN": 0.023, "PBEsol": 0.023, "LAK": 0.025, "PBEsol+SOC": 0.024}, "as_percent_of_the_clean": {"r²SCAN": 4.0, "PBEsol": 4.0, "LAK": 4.1, "PBEsol+SOC": 3.9}, "agreement": "Every method has the resistance rise.", "fOhm_m2_on_every_other_k_point": {"r²SCAN": 0.023, "PBEsol": 0.023, "LAK": 0.023, "PBEsol+SOC": 0.025}}, "the_boundary": {"about": "In r²SCAN, against the perfect crystal with as many atoms. An atom is disturbed if its dozen or so nearest neighbours lie, as a root mean square, over 0.27 Å from their places on either side. Those counts, the distances and the holes are of the host's atoms alone. A guest's neighbours reach to 1.25 times its shortest bond to another element, allowing for the atoms' sizes.", "guests": [{"height_over_the_boundary's_plane_A": -0.8, "neighbours_A": [["Ir", 1.99], ["Ir", 2.03], ["Ir", 2.07]], "Voronoi_volume_A3": 13.2, "Bader_charge_e": -0.88}], "the_guest_in_the_bulk": {"sort": "in an atom's place", "neighbours_A": [["Ir", 1.98], ["Ir", 1.98], ["Ir", 1.98]], "Voronoi_volume_A3": 13.6, "Bader_charge_e": -0.85}, "farthest_that_a_host_atom_moved_A": 0.57, "with_the_guests": {"repeat's_area_A2": 110.9, "excess_volume_A3_per_A2": 0.38, "disturbed_atoms_per_nm2": 36.1, "thickness_of_their_layer_A": 7.7, "change_in_pairs_within_3.28_A_per_nm2": {"Ir–Ir": -25.3}, "shortest_distances_A": {"Ir–Ir": {"here": 2.5, "in_the_bulk": 2.72}}, "roomiest_hole's_distance_to_its_atoms_A": {"here": 2.23, "in_the_bulk": 1.92}}, "clean": {"repeat's_area_A2": 110.9, "excess_volume_A3_per_A2": 0.33, "disturbed_atoms_per_nm2": 36.1, "thickness_of_their_layer_A": 7.7, "change_in_pairs_within_3.28_A_per_nm2": {"Ir–Ir": -25.3}, "shortest_distances_A": {"Ir–Ir": {"here": 2.49, "in_the_bulk": 2.72}}, "roomiest_hole's_distance_to_its_atoms_A": {"here": 2.28, "in_the_bulk": 1.92}}}, "structure": {"repeat_in_the_plane_A": [[9.8028, 0.0, 0.0], [2.2622, 11.3109, 0.0]], "lower_crystal": {"fills_the_heights_below_A": 0.0, "vectors_A": [[0.7541, 3.7703, 0.0], [-9.0487, 3.7703, 0.0], [-2.6392, 0.5278, 0.3845]], "atoms_A": [["Ir", 2.074, 3.506, -0.192]]}, "atoms_between_A": [["Ir", 9.994, 7.812, 0.181], ["Ir", 8.483, 0.263, 0.185], ["Ir", 9.233, 4.027, 0.187], ["Ir", 7.347, 8.326, 0.562], ["Ir", 5.841, 0.793, 0.588], ["Ir", 6.599, 4.57, 0.59], ["Ir", 4.711, 8.862, 0.931], ["Ir", 3.205, 1.321, 0.963], ["Ir", 3.949, 5.091, 0.964], ["Ir", 2.071, 9.398, 1.313], ["Ir", 1.305, 5.609, 1.339], ["Ir", 0.561, 1.851, 1.379], ["Ir", 8.487, 6.15, 1.716], ["Ir", 9.236, 9.929, 1.717], ["Ir", 7.728, 2.357, 1.773], ["Ir", 6.585, 10.45, 2.097], ["Ir", 5.851, 6.676, 2.101], ["Ir", 5.092, 2.906, 2.112], ["Ir", 3.188, 7.188, 2.468], ["Ir", 2.449, 3.438, 2.517], ["Ir", 3.949, 10.976, 2.518], ["Ir", 10.37, 7.758, 2.855], ["Ir", 8.862, 0.18, 2.884], ["Ir", 9.605, 3.949, 2.887], ["Ir", 6.991, 4.48, 3.251], ["Ir", 7.751, 8.25, 3.259], ["Ir", 6.225, 0.707, 3.325], ["Ir", 5.054, 8.758, 3.589], ["Ir", 4.34, 5.031, 3.644], ["Ir", 3.567, 1.278, 3.668], ["Ir", 2.471, 9.309, 3.973], ["Ir", 1.688, 5.537, 4.026], ["Ir", 0.956, 1.753, 4.033], ["Ir", 8.896, 6.067, 4.389], ["Ir", 9.598, 9.843, 4.412], ["Ir", 8.072, 2.26, 4.507], ["Ir", 6.93, 10.258, 4.722], ["Ir", 6.255, 6.575, 4.764], ["Ir", 5.458, 2.882, 4.793], ["Ir", 2.842, 3.455, 5.179], ["Ir", 3.548, 7.109, 5.19], ["Ir", 4.405, 11.058, 5.335], ["Ir", 10.815, 7.658, 5.49], ["Ir", 10.037, 3.857, 5.606], ["Ir", 7.409, 4.446, 5.921], ["Ir", 6.012, 0.682, 5.986], ["Ir", 8.171, 8.232, 6.054], ["O", 11.108, 10.848, 6.134], ["Ir", 5.46, 8.57, 6.164], ["Ir", 4.781, 4.935, 6.276], ["Ir", 9.693, 1.41, 6.408], ["Ir", 2.68, 9.417, 6.558], ["Ir", 2.186, 5.476, 6.934], ["Ir", 3.617, 1.879, 6.97], ["Ir", 9.366, 5.954, 6.974], ["Ir", 6.306, 10.671, 7.222], ["Ir", 6.674, 6.512, 7.371], ["Ir", 7.384, 2.459, 7.51], ["Ir", 9.913, 11.067, 7.711], ["Ir", 10.275, 8.38, 7.868], ["Ir", 1.315, 3.046, 7.913], ["Ir", 1.68, 0.316, 8.035], ["Ir", 4.319, 8.971, 8.419], ["Ir", 4.421, 6.307, 8.436], ["Ir", 5.063, 3.563, 8.507], ["Ir", 5.511, 0.95, 8.645], ["Ir", 8.082, 9.502, 8.756], ["Ir", 8.881, 4.187, 8.996], ["Ir", 9.263, 1.478, 9.106], ["Ir", 8.482, 6.9, 9.131], ["Ir", 2.064, 10.052, 9.264], ["Ir", 2.36, 7.38, 9.437], ["Ir", 2.728, 4.717, 9.507], ["Ir", 3.176, 2.026, 9.612], ["Ir", 5.855, 10.621, 9.834], ["Ir", 6.187, 7.91, 9.916], ["Ir", 6.538, 5.288, 9.952], ["Ir", 6.98, 2.621, 10.136], ["Ir", 9.617, 11.184, 10.324], ["Ir", 9.976, 8.509, 10.523], ["Ir", 10.337, 5.812, 10.613], ["Ir", 0.904, 3.133, 10.644], ["Ir", 1.297, 0.436, 10.783], ["Ir", 3.953, 9.046, 11.0], ["Ir", 4.287, 6.354, 11.11], ["Ir", 4.675, 3.679, 11.163], ["Ir", 5.07, 0.994, 11.336], ["Ir", 7.691, 9.603, 11.481], ["Ir", 8.089, 6.918, 11.68], ["Ir", 8.438, 4.239, 11.684], ["Ir", 8.819, 1.528, 11.83], ["Ir", 11.481, 10.17, 11.999], ["Ir", 2.06, 7.476, 12.137], ["Ir", 2.425, 4.773, 12.224], ["Ir", 2.791, 2.096, 12.33], ["Ir", 5.435, 10.716, 12.501], ["Ir", 5.813, 8.017, 12.642], ["Ir", 6.192, 5.332, 12.741], ["Ir", 6.566, 2.654, 12.854], ["Ir", 9.207, 11.268, 13.01], ["Ir", 9.582, 8.583, 13.172], ["Ir", 9.968, 5.885, 13.287], ["Ir", 10.339, 3.199, 13.356], ["Ir", 0.927, 0.52, 13.51], ["Ir", 3.559, 9.141, 13.677], ["Ir", 3.93, 6.442, 13.783], ["Ir", 4.311, 3.746, 13.886], ["Ir", 4.692, 1.065, 14.024], ["Ir", 7.326, 9.686, 14.166], ["Ir", 7.699, 6.999, 14.322], ["Ir", 8.083, 4.306, 14.382], ["Ir", 8.458, 1.619, 14.526], ["Ir", 11.101, 10.241, 14.672], ["Ir", 1.681, 7.553, 14.808], ["Ir", 2.054, 4.859, 14.92], ["Ir", 2.426, 2.172, 15.037], ["Ir", 5.066, 10.792, 15.191], ["Ir", 5.445, 8.1, 15.328], ["Ir", 5.818, 5.408, 15.435], ["Ir", 6.2, 2.723, 15.553], ["Ir", 6.574, 0.032, 15.697]], "upper_crystal": {"fills_the_heights_above_A": 15.762, "vectors_A": [[9.8028, 0.0, 0.0], [2.2622, 11.3109, 0.0], [0.377, -2.6895, 0.1282]], "atoms_A": [["Ir", 6.574, 0.032, 15.697]]}}, "run_times": ["relaxations of the guest in the boundary's holes, on the learned potential PET-MAD (241 atoms): 737 s on 32 vCPUs (Intel Xeon).", "r²SCAN relaxation of the boundary with its guest, in our DFT code (241 atoms): 1,093 s on 32 vCPUs (Intel Xeon).", "r²SCAN relaxation of the clean boundary, in our DFT code (239 atoms): 13 s on one H200.", "relaxations of the guest in the perfect crystal's holes, on the learned potential PET-MAD (145 atoms): 149 s on 32 vCPUs (AMD EPYC).", "r²SCAN relaxation of the guest in the perfect crystal, in our DFT code, 4 runs (144 to 145 atoms): 18 to 30 s each on one H200.", "r²SCAN single point of the perfect supercell, in our DFT code, 2 runs (144 atoms): 12 to 70 s each on one H200.", "r²SCAN single point of the guest in the perfect crystal, in our DFT code (144 atoms): 111 s on one H200.", "PBEsol relaxation of the bulk, in our DFT code (1 atoms): 6 s on 16 vCPUs (AMD EPYC).", "PBEsol single point of the guest in the perfect crystal, in our DFT code (144 atoms): 69 s on one H200.", "PBEsol single point of the perfect supercell, in our DFT code (144 atoms): 47 s on one H200.", "RPBE relaxation of the bulk, in our DFT code (1 atoms): 9 s on 16 vCPUs (AMD EPYC).", "RPBE single point of the guest in the perfect crystal, in our DFT code (144 atoms): 69 s on one H200.", "RPBE single point of the perfect supercell, in our DFT code (144 atoms): 40 s on one H200.", "r²SCAN single point of the bicrystal with its guests, in our DFT code (241 atoms): 104 s on one H100.", "r²SCAN single points of the grains' perfect crystals, in our DFT code (1 atoms): 13 s on one H200.", "PBEsol single point of the bicrystal with its guests, in our DFT code (241 atoms): 52 s on one H100.", "PBEsol single points of the grains' perfect crystals, in our DFT code (1 atoms): 9 s on one H200.", "RPBE single point of the bicrystal with its guests, in our DFT code (241 atoms): 49 s on one H100.", "RPBE single points of the grains' perfect crystals, in our DFT code (1 atoms): 13 s on one H200.", "r²SCAN single point of the bicrystal, in our DFT code (239 atoms): 85 s on one H200.", "PBEsol single point of the bicrystal, in our DFT code (239 atoms): 45 s on one H200.", "RPBE single point of the bicrystal, in our DFT code (239 atoms): 49 s on one H200.", "r²SCAN transmission in our DFT code (355 atoms): 380 s on one H100.", "PBEsol transmission in our DFT code (355 atoms): 311 s on one H100.", "LAK transmission in our DFT code (355 atoms): 414 s on one H100.", "transmission in our DFT code, with no result as it ran out of memory: 233 s on one H100.", "PBEsol+SOC transmission in our DFT code, in which at least one calculation stopped for want of memory, 2 runs: 6 to 847 s each on 32 vCPUs (AMD EPYC, Intel Xeon).", "PBEsol+SOC transmission in our DFT code, 2 runs (354 to 355 atoms): 4,634 to 7,775 s each on one H100.", "r²SCAN transmission in our DFT code (354 atoms): 348 s on one H200.", "PBEsol transmission in our DFT code (354 atoms): 281 s on one H200.", "LAK transmission in our DFT code (354 atoms): 348 s on one H200.", "transmission in our DFT code, with no result as it ran out of memory: 138 s on one H200.", "r²SCAN relaxation of the boundary with its guests taken out again, in our DFT code (239 atoms): 286 s on 32 vCPUs (AMD EPYC)."]}